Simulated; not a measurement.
{"formula": "NH6PO4", "space_group": "I-42d", "property": "vacancy", "of": {"defect": "P vacancy", "charge": 0}, "method": {"name": "r²SCAN supercell, relaxed in a fixed cell", "program": "dft", "known_error": "In 25 pure metals the vacancy's energy was 0.3 eV from the measured one on average and up to 1.1 eV off, and five vacancies other than O's in compounds with a gap were 0.2 to 1.1 eV too low; no alloy or metallic compound was checked, and of magnetic compounds only two oxides, whose O vacancies were 0.3 and 0.9 eV too high."}, "notes": ["Only the neutral defect was calculated, though in a crystal with a gap a charged one may cost less.", "The remaining notes are on the crystal's structure and ground state.", "The gap in r²SCAN is typically 20 to 30% too narrow, by our tests."], "values": {"formation_energy_with_its_atom_put_in_its_element_eV": null, "element_as": null, "change_of_net_moment_muB": null}, "structure": {"cell": {"a": 7.371, "c": 7.633}, "sites": [["N", "4a", 0, 0, 0], ["H", "8d", 0.3551, 0.25, 0.125], ["H", "16e", 0.0185, 0.6136, 0.3264], ["P", "4b", 0, 0, 0.5], ["O", "16e", 0.0881, 0.6493, 0.8632]], "relaxed_in": "r²SCAN", "starting_structure": "a calculated one from the Materials Project"}, "ground_state": {"method": "r²SCAN", "program": "dft", "energy_above_hull_meV_per_atom": 6, "magnetic_order": "none"}, "notes_on_the_results": {"notes": ["Its energy isn't settled. The crystal itself has a lower form, into which the defect lets it relax. With the atom put back, the supercell of 96 atoms relaxes to 5 meV per atom under the crystal, or 0.44 eV in all. There H has moved furthest, by 0.29 Å, and to within 0.1 Å the space group is P1. In a supercell of 96 atoms that repeats every 10.4 Å, the calculation gave 10.69 eV for the vacancy, against black P (space group Cmce; measured enthalpies usually start from red P or else from white P, which lies higher). The vacancy is set against the supercell relaxed without it, which lies 0.44 eV under the undistorted crystal. The cell's net moment changed by 1.00 μB. A lone vacancy's energy in this crystal may be very different, so nothing here counts as a value. A learned potential (PET-OMat) finds the crystal itself ready to distort, as DFT does, so DFT started from the undistorted crystal. There was no general search for other minima, and one may be lower. Five further starting structures for DFT had a new bond or two between the vacancy's anions, or one anion moved into the empty site. One of the first kind gave the lowest form. Its lead over the other forms may include the crystal's own gain.", "The remaining notes are on the crystal's structure and ground state.", "The crystal lies 6 meV per atom above another structure of this formula, one from the Materials Project in space group Fdd2, made of separate H₂PO₄ and NH₄ groups."]}, "run_times": {"this_property": ["The learned potential PET-OMat, relaxations of a supercell with a vacancy (95 atoms, 1 defect position): 4.3 min on 16 vCPUs (AMD EPYC).", "r²SCAN relaxation in a fixed cell, 13 runs (2×2×2 k-mesh): from 20 s (95 atoms, 12 steps) to 70 s (95 atoms, 33 steps) on 16 vCPUs (AMD EPYC), summing to 8.4 min.", "r²SCAN single point, 16 runs: from 12 s (95 atoms, 2×2×2 k-mesh, spin-polarised) to 50 s (95 atoms, 3×3×3 k-mesh, spin-polarised) on 16 vCPUs (AMD EPYC), summing to 5.3 min.", "r²SCAN single point, 2 runs (24 atoms): 9 s (32 k-points) and 10 s (108 k-points) on 4 vCPUs (AMD EPYC).", "Together these used 4.8 vCPU-hours.", "Its runs, timed or not, include those on the perfect crystal, but not any shared ones behind its element's energy."]}}